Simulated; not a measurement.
{"formula": "Ba2CaPt4Sb3", "space_group": "P-4m2", "property": "optical response and colour of a metal", "method": {"name": "r²SCAN+rVV10", "program": "dft", "known_error": "In our tests on 21 metals, its reflectance near 633 nm missed the measured one by 4 percentage points in the median, but by 19 to 28 in copper, TiN and AuAl₂, and in an earlier test by 38 in VN."}, "notes": ["The spectrum is that of independent particles, without local fields or spin–orbit coupling. The free electrons' damping isn't calculated, but taken as 0.1 eV. The transitions between bands are smeared by 0.1 eV, and their lifetimes, which would smooth peaks and dips, are left out.", "A reflectance is a flat surface's at normal incidence, and the colour is that of its mirror reflection in daylight. They and ε are means over polarisations. The film is free-standing and has that mean ε, and the sunlight is AM1.5G. The sphere is far smaller than the wavelength, and a value for a range is a mean over photon energy.", "The lowest plasmon is taken as the first energy at which ε₁ rises through zero with an ε₂ under 2, or under 5 if that zero is sharp. The strongest peak of energy loss can lie far higher. Over 8 eV ε₁ often grazes zero, so the plasmon can be many eV wide, and another zero could have counted. Its energy hasn't been tested against measurement."], "structure": {"cell": {"a": 4.72, "c": 10.934}, "sites": [["Ba", "2g", 0, 0.5, 0.2638], ["Ca", "1a", 0, 0, 0], ["Pt", "1c", 0.5, 0.5, 0.5], ["Pt", "1d", 0, 0, 0.5], ["Pt", "2g", 0, 0.5, 0.8619], ["Sb", "1b", 0.5, 0.5, 0], ["Sb", "2g", 0, 0.5, 0.6197]], "relaxed_in": "r²SCAN+rVV10", "starting_structure": "a calculated one from the Alexandria database"}, "values": {"unscreened_plasma_energy_of_free_electrons_eV": 3.48, "least_unscreened_plasma_energy_over_polarisations_eV": 2.91, "polarisation_of_plasmon_and_onset": "across c", "lowest_plasmon_eV": 12.27, "interband_onset_eV": null, "reflectance_percent": {"450 nm": 37, "550 nm": 43, "633 nm": 53, "650 nm": 53}, "permittivity_at_633_nm": {"ε1": 1.2, "ε2": 13}, "interband_ε2": {"0.5 eV": 30, "0.75 eV": 26, "1 eV": 21, "1.25 eV": 17, "1.5 eV": 14, "2 eV": 13, "3 eV": 9.7, "5 eV": 6.5}, "colour_CIELAB": {"L*": 72, "a*": 7, "b*": 9, "C*": 12}, "sunlight_absorbed_by_an_opaque_piece_percent": 52, "daylight_through_a_10_nm_film_percent": 38, "width_of_hyperbolic_range_eV": 0.0, "absorption_of_a_small_sphere_in_water_um2_per_um3": {"400 to 700 nm": 19, "700 to 1350 nm": 7.4}, "mean_interband_ε2_from_800_to_2500_nm": 22}, "ground_state": {"method": "r²SCAN+rVV10", "program": "dft", "energy_above_hull_meV_per_atom": 69, "magnetic_order": "none"}, "notes_on_the_results": {"notes": ["The free electrons' plasma energy is 3.48 eV (3.7 across c and 2.9 along c). The plasmon is given for light polarised across c, where the crystal conducts best. That polarisation's ε₁ first rises through zero at 1.21 eV, but with an ε₂ of 12 that is too damped to count as a plasmon. The lowest zero that is sharp, or has little loss, is the plasmon at 12.27 eV.", "For light polarised across c, the ε₂ of the transitions between bands is already over 1 at 0.3 eV, the lowest energy that is looked at, so no onset is given. A clear window, in which it stays under 1 just above the plasmon, is looked for only where the plasmon lies under 5 eV.", "At 633 nm, by axis, ε is 7.1 + 15i across c and −11 + 8.2i along c. Depending on the polarisation, it reflects 44% across c and 72% along c, a contrast of 28 points.", "The absorption of a small sphere of it in water has no strong, clear peak between 0.5 and 5 eV, but rises to 53 μm² per μm³ by 5 eV. The sphere's plasmon needs ε₁ near −3.5 and a small ε₂.", "From 1.22 eV to 2.33 eV, ε₁ is negative for one polarisation and positive for another, and that is the widest of several such stretches. But to count as hyperbolic it has to be larger in size than ε₂ in both, and no such range is 0.05 eV wide. Within that stretch it comes nearest at 1.77 eV, where ε is 8.7 + 13i across c and −14 + 22i along c."]}, "run_times": {"this_property": ["r²SCAN+rVV10 single point with independent-particle optics (10 atoms, 256 k-points, 128-point k-mesh for the optics, 179 bands, k·p interpolation between the k-points): 2.7 min on 4 vCPUs (AMD EPYC)."]}}